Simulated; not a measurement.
{"formula": "BaSn5", "space_group": "P6/mmm", "property": "relaxed structure and ground state", "method": {"name": "PBE+D3", "program": "dft", "in_general": "The crystal is relaxed with density functional theory in a plane-wave PAW code, using PBE+D3, with spin. That is PBE, a GGA functional, with the D3(BJ) correction for dispersion forces. DFT starts from a learned potential's guess (PET-MAD or PET-OMat) where that lies near the starting structure, and from the starting structure too where the guess goes far. A few collinear magnetic orders are tried wherever a moment survives, and the relaxation keeps the starting symmetry unless such an order lowers it. All this is at 0 K, for perfectly ordered crystals, without zero-point energy, spin–orbit coupling or a Hubbard U."}, "structure": {"cell": {"a": 5.368, "c": 7.037}, "sites": [["Ba", "1a", 0, 0, 0], ["Sn", "1b", 0, 0, 0.5], ["Sn", "4h", "1/3", "2/3", 0.2883]], "relaxed_in": "PBE+D3", "starting_structure": "a calculated one from the Materials Project", "before_relaxation": {"space_group": "P6/mmm", "cell": {"a": 5.387, "c": 7.313}, "sites": [["Ba", "1a", 0, 0, 0], ["Sn", "1b", 0, 0, 0.5], ["Sn", "4h", "1/3", "2/3", 0.296]]}}, "values": {"volume_Å3_per_atom": 29.26, "density_g_per_cm3": 6.91, "formation_energy_eV_per_atom": -0.359, "band_gap_eV": 0.0, "magnetic_order": "none"}, "notes_on_the_results": {"notes": ["Relaxed BaSn₅: space group P6/mmm, 6 atoms in the primitive cell, 29.26 Å³ per atom, 6.91 g/cm³", "Neighbours: Ba has 14 Sn (2 at 3.52 and 12 at 3.70 Å). Sn1 has 12 Sn at 3.44 Å and 2 Ba at 3.52 Å. Sn2 has 7 Sn (1 at 2.98, 3 at 3.10 and 3 at 3.44 Å) and 3 Ba at 3.70 Å.", "Formation energy: −0.359 eV per atom, from bcc Ba (space group Im-3m) and white Sn (space group I4_1/amd; PBE+D3 puts this form 49 meV per atom lower than grey Sn).", "Magnetism: no moments survive from a start with parallel spins.", "Band gap (PBE+D3): none, so it is a metal. The density of states at the Fermi level, averaged over about 0.1 eV, is 0.48 per eV per atom."]}, "run_times": {"this_calculation": ["PBE+D3 single point, 4 runs (6 atoms): from 5 s (100 k-points, spin-polarised) to 9 s (245 k-points, spin-polarised, light settings) on 4 vCPUs, summing to 29 s.", "PBE+D3 relaxation, 2 runs (6 atoms): 7 s (245 k-points, 6 steps) and 16 s (567 k-points, 4 steps) on 4 vCPUs.", "PBE+D3 single point with band energies (6 atoms, 384 k-points, bands at 114 k-points): 14 s on 4 vCPUs (AMD EPYC).", "s-dftd3, D3 dispersion energies at several volumes (6 atoms): 1 s on 4 vCPUs (AMD EPYC).", "Together these used 4.5 vCPU-minutes."]}}